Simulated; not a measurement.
{"formula": "Mg3CrTa3N8", "space_group": "R-3m", "property": "band gap", "method": {"name": "HSE06, without phonons or spin–orbit coupling, but for the values that name the coupling", "program": "dft", "known_error": "In our tests on 44 magnetic insulators of 3d metals, HSE06 missed the measured gap, mostly an edge of absorption, by 0.7 eV on average, and was usually too wide."}, "notes": ["Whether the gap is direct is judged in the zone of the magnetic cell, which is twice as large as the crystal's primitive cell and folds its bands.", "HSE06 can open a false gap in a magnetic chalcogenide, pnictide or intermetallic compound of V, Cr, Fe, Co or Ni that is really a metal, or make a real gap far too wide: in one of our tests three times the measured one.", "That is with the moments along c, and is only an estimate, since a magnet's band edges may be other states in the two methods.", "The remaining notes are on the crystal's structure and ground state.", "A non-collinear magnetic order, of which none was calculated, may be lower.", "r²SCAN can choose the wrong magnetic order, or give one to a crystal that really has none."], "structure": {"cell": {"a": 6.093, "c": 15.155}, "sites": [["Mg", "9d", 0.5, 0, 0.5], ["Cr", "3a", 0, 0, 0], ["Ta", "9e", 0.5, 0, 0], ["N", "6c", 0, 0, 0.2538], ["N", "18h", 0.1659, 0.8341, 0.0735]], "relaxed_in": "r²SCAN", "starting_structure": "a calculated one from the Alexandria database"}, "values": {"band_gap_eV": 1.44, "gap_type": "indirect", "least_direct_gap_eV": 1.49, "band_gap_with_spin_orbit_eV": 1.45}, "ground_state": {"method": "r²SCAN", "program": "dft", "energy_above_hull_meV_per_atom": 83, "band_gap_eV": 0.33, "band_gap_with_spin_orbit_eV": 0.34, "magnetic_order": "antiferromagnetic"}, "notes_on_the_results": {"notes": ["The gap with spin–orbit coupling is HSE06's, plus the 0.01 eV that the coupling adds to the gap in r²SCAN on this structure."]}, "run_times": {"this_property": ["HSE06 single point with band energies (30 atoms, 24 k-points, bands at 6 k-points, spin-polarised): 78 s on 16 vCPUs (AMD EPYC)."]}}